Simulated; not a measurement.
{"material": "amorphous SiO₂/largely crystalline HfO₂ with an oxide layer of 50% Be and 50% C, at 3.6×10¹⁴ cations/cm²", "family": "thinner and thicker dipole layers between amorphous silica and largely crystalline hafnia", "design": {"dopant": "Be", "codopant": "C", "share": 50, "cations": 4}, "added_cations_1e14_per_cm2": {"Be": 1.81, "C": 1.81}, "method": "Learned potentials made this structure. NEP89 quenched the two films, and PET-MAD relaxed them, and then, with every mass set to 25 u, melted the middle of the stack at 5000 K, held it at 3200 K for 4.5 ps, cooled it to 1400 K in 9 ps and then to 100 K, and relaxed it. r²SCAN at 500 eV (PAW, Γ point, dipole correction) then relaxed it for up to 12 steps, towards 0.12 eV/Å. Atoms tagged 0 stayed where the potentials put them, and those tagged 2 moved as one body. The undoped stacks' and crystalline oxides' values were calculated beforehand in the DFT code, with the same PAW files. A threshold shift is the vacuum step of a blank, which is the same stack with a layer of HfO₂, less this stack's. In trials with C alone, at eight cations a cell, no chain of bonds joined the silica to the hafnia in 12 of 16 cells. The shift of such a cell is that of two separate faces with the oxide between them, and not of a bonded gate stack. About half of the carbon was free CO₂. The blank's layer has as many cations as this one. What HSE06 adds to the blank is taken from a blank with eight. No cell was tested for whether bonds still join the silica to the hafnia.", "check_against_measurements": "At this dose the method failed its check. With La, Al and Y, mean shifts from the blank were 0.165 V off, where predicting no shift gives 0.166, though the three came out in the measured order. From the stack with no layer, which wasn't the check's zero, they were 0.05 V off. The measured values were interpolated or scaled from other doses, and the other elements and quantities are unchecked at this one. No measured shift was compared for Be. No measured shift was compared for C.", "limits": "There is no silicon channel, gate metal or fixed charge, and the layer was put at the interface by hand. The potentials have no explicit long-range electrostatics. PET-MAD's energies favour large dipoles more than r²SCAN's do, so it probably exaggerates differences between layers. The slab's free faces can set its gap. The melt's height is fixed by an assumed volume for each oxide, which the added thickness mostly repeats.", "note": "This is one small glass. Its step scatters from glass to glass by 0.6 to 1.2 V, depending on the layer, so only the mean of many is a prediction. A state's shares are as the DFT code divides it among the atoms, and another division would give other shares.", "zero_of_the_shifts": "The blank only adds HfO₂ to HfO₂, which should shift nothing, yet its vacuum step lies 0.21 ± 0.05 V from that of the stack with no layer, for an unknown cause. So the zero of these shifts is unsure by about that much, and those from the blank were mostly more negative than the measured ones. This layer's mean shift is negative from the blank and positive from the stack with no layer, so the calculation doesn't show which way it moves a threshold.", "threshold_shift_of_all_cells_V": {"mean": -0.078, "standard_error": 0.097, "cells": 120, "mean_from_the_stack_with_no_layer": 0.145}, "r2SCAN": {"vacuum_step_hafnia_less_silica_eV": -0.489, "slab_gap_eV": 4.265, "highest_filled_state_shares": {"O": 0.95, "Si": 0.0, "Hf": 0.04, "C": 0.0, "Be": 0.01}, "lowest_empty_state_shares": {"O": 0.4, "Si": 0.0, "Hf": 0.6, "C": 0.0, "Be": 0.0}, "threshold_shift_V": -1.376, "largest_force_left_eV_per_angstrom": 0.44, "dopants": {"Be": {"effective_coordination_number": 3.32, "oxygen_bond_angstrom": 1.613, "share_of_its_oxygens_on_Si": 0.0, "share_of_its_oxygens_on_Hf": 1.0}, "C": {"effective_coordination_number": 2.0, "oxygen_bond_angstrom": 1.16, "share_of_its_oxygens_on_Si": 0.0, "share_of_its_oxygens_on_Hf": 0.0}}, "Si_O_Si_bridges": 48, "oxygens_on_one_Si": 1, "O_O_bonds": 0}, "structure_from_the_learned_potentials": {"cell_angstrom": [10.5, 10.5, 28.0], "elements": "O Si O O Si Si O O O O O Si O Si O Si O O Si O O O O Si Si O Si O Si O Si O O O Si Si O O Si O O O Si O Si O Si Si Si O O O Si Si O O O Si O O O O O O O Si O O O O O O O O O Hf Hf O O O O O O O O Hf O O O O O O O Hf O O O O O O Hf Hf O O O O Hf O Hf Hf O O O Hf Hf O O O O Hf O O O Hf O Hf O O O Hf Hf Hf O Hf O Hf O Hf Hf Hf Hf O O Hf O C O C Be Be O O O O", "tags": "1000001100100110001011011011110010101011100100010011000011100010000010102122111222221221122212122111122111111221111212211121222222222211112211111111111111", "positions_angstrom": [[8.449, 9.407, 9.711], [5.124, 1.172, 6.307], [5.323, 3.706, 8.645], [8.865, 1.651, 6.01], [7.66, 2.62, 6.528], [10.136, 1.412, 6.98], [7.723, 1.395, 12.386], [3.72, 0.404, 10.462], [8.237, 4.099, 6.276], [4.528, 6.225, 8.651], [10.336, 0.428, 12.283], [8.641, 9.618, 8.137], [7.549, 8.554, 5.285], [3.538, 0.901, 11.991], [3.103, 2.452, 11.993], [0.167, 6.698, 8.671], [8.772, 8.165, 7.435], [3.753, 8.69, 9.112], [2.829, 9.975, 9.485], [9.89, 0.076, 7.858], [9.925, 4.285, 10.31], [5.037, 0.894, 12.638], [0.75, 8.021, 7.875], [9.822, 7.334, 11.678], [1.015, 9.872, 11.904], [2.434, 0.303, 8.17], [7.349, 8.648, 10.627], [8.255, 7.741, 11.633], [2.356, 3.47, 10.99], [3.319, 4.324, 10.039], [5.025, 7.752, 8.695], [9.002, 6.321, 5.466], [6.143, 1.736, 10.353], [10.246, 2.674, 8.008], [9.281, 1.655, 12.016], [6.013, 2.256, 8.842], [8.91, 7.838, 14.728], [3.163, 4.462, 7.247], [10.308, 2.834, 9.616], [1.474, 4.458, 11.927], [6.553, 9.761, 11.453], [3.552, 1.296, 5.926], [1.809, 5.321, 6.945], [2.385, 10.419, 12.653], [9.44, 5.14, 6.494], [1.423, 5.681, 8.498], [2.34, 0.419, 6.561], [10.36, 4.432, 11.892], [8.935, 7.883, 5.826], [7.305, 10.165, 7.412], [1.465, 9.647, 10.352], [9.758, 3.108, 12.635], [4.047, 4.688, 8.639], [1.264, 8.144, 6.325], [5.156, 1.198, 7.945], [0.493, 4.634, 6.225], [6.258, 7.83, 9.767], [6.374, 0.848, 11.691], [9.346, 1.78, 10.379], [9.471, 5.82, 7.972], [0.996, 1.225, 6.155], [10.416, 8.448, 5.422], [9.949, 5.915, 12.554], [2.024, 6.709, 6.079], [6.22, 2.295, 5.816], [6.49, 9.203, 6.364], [7.465, 2.416, 8.133], [5.609, 8.139, 7.219], [10.344, 7.084, 10.183], [2.268, 9.375, 6.038], [1.354, 2.569, 10.068], [5.518, 10.246, 5.629], [4.388, 5.052, 22.665], [3.227, 8.742, 18.737], [6.872, 10.301, 20.897], [8.347, 3.301, 22.284], [9.172, 6.455, 18.658], [5.359, 7.097, 16.965], [10.187, 6.42, 16.928], [1.622, 3.298, 20.899], [4.39, 8.55, 22.662], [6.869, 3.302, 20.902], [9.594, 3.31, 20.697], [4.39, 1.551, 22.662], [0.284, 8.608, 19.027], [5.757, 5.052, 21.192], [4.347, 10.303, 20.705], [9.314, 3.12, 16.491], [1.349, 5.265, 15.282], [1.622, 6.798, 20.901], [1.948, 1.546, 22.712], [9.642, 1.553, 22.651], [10.448, 10.158, 17.025], [0.509, 5.048, 21.184], [8.276, 4.654, 18.568], [7.202, 8.552, 22.713], [1.947, 5.046, 22.714], [2.35, 0.246, 17.442], [5.247, 10.261, 17.105], [3.169, 4.8, 18.553], [1.624, 8.859, 17.497], [0.512, 8.547, 21.181], [4.344, 6.803, 20.706], [5.64, 5.023, 19.089], [8.309, 1.668, 18.357], [0.919, 8.5, 15.42], [9.277, 10.193, 18.588], [0.311, 1.372, 19.058], [6.408, 8.718, 17.343], [0.512, 1.547, 21.181], [7.203, 1.55, 22.712], [5.662, 1.674, 19.142], [2.444, 6.928, 17.325], [9.486, 9.63, 15.34], [4.164, 6.787, 18.516], [1.948, 8.549, 22.712], [8.919, 0.847, 14.628], [6.871, 6.801, 20.902], [1.625, 10.298, 20.896], [8.01, 1.752, 16.218], [6.454, 2.908, 16.599], [6.903, 4.54, 11.476], [9.64, 5.053, 22.658], [9.897, 3.132, 18.396], [9.642, 8.549, 22.653], [8.348, 6.799, 22.285], [4.342, 3.306, 20.707], [9.595, 6.802, 20.696], [7.2, 5.051, 22.715], [3.093, 3.297, 22.291], [8.348, 10.299, 22.282], [5.759, 1.55, 21.19], [9.598, 10.302, 20.696], [3.094, 10.297, 22.288], [4.916, 5.001, 12.58], [6.582, 3.37, 18.488], [7.994, 10.119, 16.737], [1.565, 5.081, 17.264], [3.094, 6.797, 22.291], [5.76, 8.551, 21.19], [4.067, 0.194, 18.602], [3.077, 2.001, 18.904], [0.297, 5.073, 19.01], [0.109, 6.765, 14.998], [4.898, 7.872, 13.279], [5.906, 4.772, 12.027], [5.661, 8.472, 19.14], [5.57, 8.405, 14.046], [1.78, 1.668, 18.071], [3.432, 3.43, 19.316], [0.342, 8.419, 12.388], [8.256, 8.26, 18.4], [1.229, 3.088, 17.47], [6.253, 8.953, 14.811]]}, "structure_after_r2SCAN": {"cell_angstrom": [10.5, 10.5, 28.0], "elements": "O Si O O Si Si O O O O O Si O Si O Si O O Si O O O O Si Si O Si O Si O Si O O O Si Si O O Si O O O Si O Si O Si Si Si O O O Si Si O O O Si O O O O O O O Si O O O O O O O O O Hf Hf O O O O O O O O Hf O O O O O O O Hf O O O O O O Hf Hf O O O O Hf O Hf Hf O O O Hf Hf O O O O Hf O O O Hf O Hf O O O Hf Hf Hf O Hf O Hf O Hf Hf Hf Hf O O Hf O C O C Be Be O O O O", "tags": "1000001100100110001011011011110010101011100100010011000011100010000010102122111222221221122212122111122111111221111212211121222222222211112211111111111111", "positions_angstrom": [[8.443, 9.437, 9.706], [5.124, 1.172, 6.307], [5.323, 3.706, 8.645], [8.865, 1.651, 6.01], [7.66, 2.62, 6.528], [10.136, 1.412, 6.98], [7.676, 1.477, 12.369], [3.728, 0.439, 10.443], [8.237, 4.099, 6.276], [4.528, 6.225, 8.651], [10.353, 0.254, 12.439], [8.641, 9.618, 8.137], [7.549, 8.554, 5.285], [3.547, 0.95, 11.972], [3.068, 2.484, 11.988], [0.167, 6.698, 8.671], [8.772, 8.165, 7.435], [3.753, 8.69, 9.112], [2.851, 9.988, 9.483], [9.89, 0.076, 7.858], [9.91, 4.271, 10.269], [5.03, 0.951, 12.629], [0.75, 8.021, 7.875], [9.798, 7.366, 11.636], [1.088, 9.832, 11.9], [2.434, 0.303, 8.17], [7.332, 8.7, 10.617], [8.254, 7.831, 11.645], [2.352, 3.507, 10.965], [3.352, 4.357, 10.054], [5.025, 7.752, 8.695], [9.002, 6.321, 5.466], [6.122, 1.786, 10.354], [10.246, 2.674, 8.008], [9.316, 1.682, 12.367], [6.013, 2.256, 8.842], [9.229, 8.386, 14.539], [3.163, 4.462, 7.247], [10.306, 2.772, 9.67], [1.474, 4.54, 11.849], [6.524, 9.818, 11.415], [3.552, 1.296, 5.926], [1.809, 5.321, 6.945], [2.433, 10.429, 12.626], [9.44, 5.14, 6.494], [1.423, 5.681, 8.498], [2.34, 0.419, 6.561], [10.36, 4.497, 11.836], [8.935, 7.883, 5.826], [7.305, 10.165, 7.412], [1.482, 9.656, 10.337], [9.792, 3.253, 12.669], [4.047, 4.688, 8.639], [1.264, 8.144, 6.325], [5.156, 1.198, 7.945], [0.493, 4.634, 6.225], [6.257, 7.85, 9.766], [6.364, 0.904, 11.685], [9.506, 1.734, 10.625], [9.471, 5.82, 7.972], [0.996, 1.225, 6.155], [10.416, 8.448, 5.422], [9.932, 5.972, 12.492], [2.024, 6.709, 6.079], [6.22, 2.295, 5.816], [6.49, 9.203, 6.364], [7.465, 2.416, 8.133], [5.609, 8.139, 7.219], [10.281, 7.133, 10.139], [2.268, 9.375, 6.038], [1.398, 2.609, 10.006], [5.518, 10.246, 5.629], [4.807, 5.614, 22.207], [3.651, 9.324, 18.278], [7.292, 10.863, 20.44], [8.767, 3.864, 21.826], [9.594, 6.999, 18.214], [5.795, 7.635, 16.513], [10.633, 6.921, 16.515], [2.042, 3.86, 20.441], [4.809, 9.112, 22.204], [7.289, 3.865, 20.444], [10.014, 3.872, 20.239], [4.81, 2.113, 22.204], [0.717, 9.178, 18.558], [6.177, 5.614, 20.734], [4.767, 10.866, 20.247], [9.706, 3.627, 16.018], [1.817, 5.861, 14.853], [2.042, 7.36, 20.443], [2.367, 2.108, 22.254], [10.062, 2.116, 22.193], [10.884, 10.7, 16.531], [0.928, 5.611, 20.726], [8.703, 5.203, 18.112], [7.621, 9.115, 22.255], [2.366, 5.608, 22.256], [2.798, 0.82, 16.946], [5.724, 10.824, 16.65], [3.591, 5.353, 18.127], [2.069, 9.412, 17.03], [0.931, 9.11, 20.723], [4.763, 7.366, 20.248], [6.066, 5.606, 18.632], [8.716, 2.218, 17.898], [1.307, 8.987, 14.95], [9.723, 10.733, 18.114], [0.735, 1.918, 18.58], [6.861, 9.255, 16.875], [0.932, 2.11, 20.723], [7.622, 2.113, 22.254], [6.073, 2.24, 18.684], [2.893, 7.492, 16.883], [9.952, 10.161, 14.848], [4.605, 7.354, 18.067], [2.367, 9.112, 22.254], [9.245, 1.435, 14.117], [7.291, 7.363, 20.444], [2.044, 10.861, 20.438], [8.347, 2.311, 15.807], [6.852, 3.507, 16.176], [7.025, 4.783, 11.942], [10.06, 5.616, 22.2], [10.312, 3.683, 17.92], [10.062, 9.112, 22.195], [8.768, 7.362, 21.827], [4.762, 3.869, 20.249], [10.014, 7.365, 20.238], [7.62, 5.613, 22.257], [3.512, 3.86, 21.833], [8.768, 10.862, 21.824], [6.179, 2.113, 20.732], [10.018, 10.864, 20.238], [3.514, 10.86, 21.83], [5.003, 4.883, 13.067], [6.993, 3.951, 18.068], [8.443, 10.685, 16.236], [2.01, 5.656, 16.843], [3.514, 7.36, 21.833], [6.18, 9.114, 20.732], [4.501, 0.758, 18.131], [3.474, 2.552, 18.473], [0.718, 5.621, 18.572], [0.478, 7.244, 14.572], [4.819, 8.045, 13.227], [6.014, 4.838, 12.51], [6.098, 9.023, 18.669], [5.612, 8.644, 13.819], [2.194, 2.224, 17.614], [3.831, 3.98, 18.884], [0.483, 8.314, 12.33], [8.693, 8.815, 17.932], [1.643, 3.648, 17.007], [6.425, 9.268, 14.382]]}, "run_times": ["melt and quench of 2 cells with the learned potential PET-MAD, 64 runs (154 atoms): 2,190 to 4,213 s each on 4 vCPUs (AMD EPYC, Intel Xeon).", "r²SCAN relaxation, 121 runs (154 atoms): 111 to 4,008 s each on 16 vCPUs (AMD EPYC, Intel Xeon).", "HSE06 single point, 4 runs (154 atoms): 328 to 388 s each on 16 vCPUs (AMD EPYC)."]}